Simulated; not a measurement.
{"formula": "Sr2YbSbO6", "space_group": "P2_1/c", "property": "refractive index and optical absorption", "method": {"name": "r²SCAN by independent particles, moved to HSE06's gap, without excitons, local fields, phonons or spin–orbit coupling", "program": "dft", "known_error": "We have no test on compounds of ytterbium, and in our tests on 54 other crystals with direct gaps over 1.2 eV, it missed the refractive index measured below the gap by 3% on average."}, "notes": ["Spin–orbit coupling, which is left out, splits a partly filled f shell, and may change the gap and this spectrum markedly.", "The onsets share the error of HSE06's gap. We have no test on such magnets, and in our tests on 44 magnetic insulators of 3d metals HSE06 missed the measured gap by 0.7 eV on average.", "Coordinates of k are in the reciprocal axes of the conventional cell.", "The remaining notes are on the crystal's structure and ground state.", "r²SCAN binds trivalent Yb too weakly, by about 0.6 eV for each Yb atom beyond its usual error, and divalent YbCl₂ by 0.4, in our tests against measurement. It also puts Yb's filled 4f levels too high, which narrows the gap of a compound of divalent Yb or closes it.", "Beside the open 4f shell of trivalent Ce, Eu or Yb, the gap in r²SCAN usually opens at the 4f levels, and was 4 to 8 times too narrow in our tests on five oxides.", "With spin–orbit coupling a gap in r²SCAN is usually too narrow, so it needn't be nearer the real one than the gap without.", "r²SCAN can choose the wrong magnetic order, or give one to a crystal that really has none."], "caution": "Some of these results are doubtful; see the notes after them.", "values": {"refractive_index_at_long_wavelengths": 1.76, "electronic_permittivity": 3.1, "refractive_index_at_589_nm": 1.78, "refractive_index_at_589_nm_by_polarisation": {"at 24° from c": 1.77, "along b": 1.77, "at 11° from a": 1.78}, "birefringence_at_long_wavelengths": 0.013, "birefringence_at_589_nm": 0.015, "abbe_number": 77, "onset_of_direct_absorption_at_1_per_μm_eV": 5.05, "onset_above_band_gap_eV": 0.04, "onset_of_direct_absorption_at_10_per_μm_eV": 8.92, "direct_absorption_at_589_nm_per_μm": 0, "efficiency_of_an_ideal_solar_cell_0.5_μm_thick_by_direct_absorption_percent": 0.0}, "structure": {"cell": {"a": 5.793, "b": 5.814, "c": 10.016, "beta": 125.12}, "sites": [["Sr", "4e", 0.2572, 0.0294, 0.7505], ["Yb", "2a", 0, 0, 0], ["Sb", "2d", 0.5, 0, 0.5], ["O", "4e", 0.1911, 0.0179, 0.2631], ["O", "4e", 0.2668, 0.7055, 0.0365], ["O", "4e", 0.3372, 0.2285, 0.0396]], "relaxed_in": "r²SCAN", "starting_structure": "a calculated one from the Materials Project"}, "ground_state": {"method": "r²SCAN", "program": "dft", "energy_above_hull_meV_per_atom": 0, "magnetic_order": "ferromagnetic", "kind_of_order_is_decided_in_this_method": false}, "notes_on_the_results": {"notes": ["The shift to HSE06's gap, of 4.07 eV, is probably set by d or f levels. It would then be false for the other transitions, and this spectrum far from the real one.", "Every transition is moved up by 4.07 eV, which makes the least direct gap 5.04 eV, as in HSE06. The band gap in HSE06 is 5.02 eV, and without phonons nothing is absorbed between the two.", "The transition across r²SCAN's least direct gap, at the zone-boundary point k = (0.5, 0, 0), is forbidden or nearly so: its Kane energy 2|p|²/m is under 0.01 eV. No transition at that point up to 3.0 eV higher has a mean Kane energy of 1 eV.", "The polarisations' onsets lie close together: their spread, from where one reaches 1 per μm to where all do, is 0.06 eV.", "Up to 12 eV, the mean ε₂, smoothed, has peaks of 0.27 at 5.2 eV, 0.38 at 5.9 eV and 0.32 at 7.4 eV.", "The shift exceeds the gap that it corrects, so the strength of the absorption near the edge is uncertain. Where that absorption is strong, the index is uncertain too, even at long wavelengths. In a magnet one shift for all transitions is crude, and those within an ion's own shell, which colour many such crystals, are missing. If p, d or f levels of Sb form a band edge, spin–orbit coupling mixes them, which can brighten a weak or forbidden transition, though not one that parity forbids. r²SCAN misplaces the f levels of Yb, so the transitions from or to them are unreliable.", "The remaining notes are on the crystal's structure and ground state.", "Learned potentials relaxed some other structures of this formula and put them higher, and DFT didn't calculate them, so one may still be lower.", "The magnetic order is undecided, since the lowest states are too close to rank with confidence."]}, "run_times": {"this_property": ["HSE06 single point with band energies (20 atoms, 24 k-points, bands at 7 k-points, spin-polarised): 14 min on 16 vCPUs (AMD EPYC).", "r²SCAN single point with independent-particle optics, with its SCF unconverged (20 atoms, 192 k-points, 90 empty bands, spin-polarised): 4.7 min on 16 vCPUs (AMD EPYC).", "r²SCAN single point with independent-particle optics (20 atoms, 192 k-points, 90 empty bands, spin-polarised): 17 min on 32 vCPUs (AMD EPYC).", "r²SCAN single point with independent-particle optics (20 atoms, 192 k-points, 1 k-point for the optics, 56 empty bands, spin-polarised): 11 min on 16 vCPUs (AMD EPYC).", "Together these used 17 vCPU-hours."]}}